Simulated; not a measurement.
{"formula": "Am4Ti4O9S4", "space_group": "Cm", "property": "magnetic ground state among collinear orders", "method": {"name": "r²SCAN", "program": "dft", "known_error": "On compounds of Ce, Yb and the actinides in our tests, it told rightly whether a magnet has a net moment or is an antiferromagnet in 29 of 41, and gave moments to 30 of 43 that have no magnetic order."}, "notes": ["The moments are spins alone, and a site's is that within a sphere whose radius is about 0.4 of its atom's shortest bond.", "A label such as Am1 counts that element's sites, in the structure's order.", "The values with spin–orbit coupling rest on a further run, with no atom moved and the spins started along c. All the others leave it out.", "Nearly all the compounds of Am from which the hull is built are copies of like elements' compounds, so a missing competing phase is likelier than usual.", "A partly filled 5f shell has several states in r²SCAN, and a calculation can end in one that is up to 0.1 eV per atom above the lowest, with another gap and another ranking of the magnetic orders. In our tests against measurement, r²SCAN bound trivalent americium too weakly, by about 0.8 eV for each Am atom, and tetravalent by 0.4. So it can make americium divalent where it really isn't.", "The moments on americium are the spins alone, without the orbital moment. In trivalent americium, the usual kind, the orbital moment cancels the spin, so americium may really have no moment.", "r²SCAN puts the filled 5f levels of americium too high and the empty ones too low, which can close a gap.", "Without a U, r²SCAN can turn an insulating oxide or halide with moments into a metal.", "r²SCAN can give a metal moments that are too large, or that the real one lacks, and can choose the wrong order."], "caution": "Some of these results are doubtful; see the notes after them.", "values": {"magnetic_order": "antiferromagnetic", "kind_of_order_is_decided_in_this_method": false, "net_moment_μB_per_formula_unit": 0.0, "site_moments_μB": {"Am1": [5.56, -5.56], "Am2": [5.67, -5.67], "Am3": [5.75, -5.75], "Am4": [5.6, -5.6], "Ti2": [0.05, -0.05], "Ti3": [0.05, -0.05], "Ti4": [0.05, -0.05], "O5": [0.05, -0.05], "O8": [0.05, -0.05], "S1": [0.04, -0.04], "S4": [0.03, -0.03]}, "with_spin_orbit": {"sizes_of_spin_moments_μB": {"Am": {"from": 5.35, "to": 5.54}}}, "without_it_on_the_same_k_points": {"sizes_of_spin_moments_μB": {"Am": {"from": 5.56, "to": 5.74}}}, "list_of_orders": [{"order": "the ground state's order (spins opposed in none of the Am2–Am3 pairs at 3.83 Å, all of the Am1–Am4 pairs at 3.97 Å, all of the Am1–Am3 pairs at 4.29 Å, all of the Am2–Am4 pairs at 4.39 Å, none of the Am1–Am3 pairs at 5.43 Å, all at 5.67 Å and all of the Am2–Am4 pairs at 5.74 Å)", "energy_meV_per_magnetic_atom": -3.2}, {"order": "spins opposed in all of the Am2–Am3 pairs at 3.83 Å, all of the Am1–Am4 pairs at 3.97 Å, all of the Am1–Am3 pairs at 4.29 Å, all of the Am2–Am4 pairs at 4.39 Å, none of the Am1–Am3 pairs at 5.43 Å, all at 5.67 Å and all of the Am2–Am4 pairs at 5.74 Å", "energy_meV_per_magnetic_atom": -0.4}, {"order": "parallel spins", "energy_meV_per_magnetic_atom": 0}]}, "structure": {"cell": {"a": 18.139, "b": 3.704, "c": 12.735, "beta": 133.21}, "sites": [["Am", "2a", 0, 0, 0], ["Am", "2a", 0.0162, 0, 0.4702], ["Am", "2a", 0.2901, 0, 0.1313], ["Am", "2a", 0.3181, 0, 0.6218], ["Ti", "2a", 0.0423, 0, 0.7761], ["Ti", "2a", 0.2765, 0, 0.8491], ["Ti", "2a", 0.5958, 0, 0.3465], ["Ti", "2a", 0.7225, 0, 0.2747], ["O", "2a", 0.1215, 0, 0.4059], ["O", "2a", 0.1702, 0, 0.8412], ["O", "2a", 0.1969, 0, 0.2178], ["O", "2a", 0.3894, 0, 0.8705], ["O", "2a", 0.4819, 0, 0.3255], ["O", "2a", 0.5697, 0, 0.1816], ["O", "2a", 0.7492, 0, 0.4419], ["O", "2a", 0.8329, 0, 0.2888], ["O", "2a", 0.9277, 0, 0.752], ["S", "2a", 0.4706, 0, 0.5988], ["S", "2a", 0.6129, 0, 0.967], ["S", "2a", 0.6989, 0, 0.6591], ["S", "2a", 0.8572, 0, 0.0313]], "relaxed_in": "r²SCAN", "starting_structure": "a guess, made by putting other elements into another crystal's structure, with its cell estimated from like compounds, by learned potentials and a fit to DFT's volumes"}, "ground_state": {"method": "r²SCAN", "program": "dft", "energy_above_hull_meV_per_atom": 32}, "notes_on_the_results": {"notes": ["By their coarse meshes of k-points, the list's energies can be several meV off.", "The magnetic order is undecided, since the lowest states are too close to rank with confidence. One of them has a net moment of 25.0 μB per formula unit, and the values are for another. Spins are parallel out to 3.83 Å, and opposed in all of the Am1–Am4 pairs at 3.97 Å and in all of the Am1–Am3 pairs at 4.29 Å. The pairs that S bridges at over 140° are Am–S–Am at 5.67 Å (143°), all opposed.", "This is the lowest state found from 35 collinear starts. The list's distances and energies, per Am, are from rougher runs with fewer k-points, on the structure relaxed from parallel spins. With the full k-points, and relaxed only where that promised a gain, this state lies 2.9 meV per Am below parallel spins. Relaxing this order promised next to no gain, so its structure is the one to which the parallel start relaxed. The list leaves out further states, from +0.5 up."]}}